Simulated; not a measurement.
{"formula": "ZnMoF5", "space_group": "C2/c", "property": "surface energy and band edges", "of": {"face": "(1 1 0)", "termination": "Zn, with F at 0.88 Å beneath it as cut"}, "method": {"name": "r²SCAN+U (U = 2.7 eV on Mo) on a slab", "program": "dft"}, "notes": ["The cut isn't flat, but goes round some atoms.", "With a U, the d or f electrons at a face may have several states, and no other was sought.", "The slab is bare and stoichiometric. A learned potential (PET-OMat) chose its cut and starting positions, from which r²SCAN+U relaxed it, with its middle held.", "The remaining notes are on the crystal's structure and ground state.", "The gap in r²SCAN+U may be too narrow, but a U on Mo or W can also open a gap in a crystal that is really a metal.", "r²SCAN+U can choose the wrong magnetic order, or give one to a crystal that really has none."], "caution": "Some of these results are doubtful; see the notes after them.", "structure": {"cell": {"a": 8.568, "b": 6.447, "c": 7.668, "beta": 115.16}, "sites": [["Zn", "4e", 0, 0.5156, 0.25], ["Mo", "4a", 0, 0, 0], ["F", "4e", 0, 0.8724, 0.25], ["F", "8f", 0.0311, 0.308, 0.455], ["F", "8f", 0.2424, 0.4383, 0.8503]], "relaxed_in": "r²SCAN+U (U = 2.7 eV on Mo)", "starting_structure": "a calculated one from the Alexandria database", "slab": {"atoms": 70, "thickness_A": 24.8, "surface_cell": {"a": 5.36, "b": 7.72, "gamma": 110.9}}}, "values": {"surface_energy_J_per_m2": null, "ionisation_energy_eV": null, "electron_affinity_eV": null}, "ground_state": {"method": "r²SCAN+U", "program": "dft", "energy_above_hull_meV_per_atom": 64, "magnetic_order": "antiferromagnetic", "kind_of_order_is_decided_in_this_method": false}, "notes_on_the_results": {"notes": ["More than 3.5 Å below the face, neighbouring atoms move 0.5 Å against each other as the slab relaxes, so it may no longer be a piece of this crystal. So its figures are unreliable, and none is given as a value.", "The cut breaks 10.3 Zn–F (1.91 to 2.30 Å) bonds per nm², besides 10.3 Zn–F (2.64 Å) contacts, for the two new faces together.", "The remaining notes are on the crystal's structure and ground state.", "The crystal's relaxation moved far from the starting structure.", "The magnetic order is undecided, since the lowest states are too close to rank with confidence.", "The gap depends on the order: in r²SCAN+U and on the same k-points, another state, with a net moment of 3.0 μB per formula unit, has a gap that is 0.32 eV narrower."], "on_the_method": {"known_error": "None applies, since it gives no value."}}, "run_times": {"this_property": ["The learned potential PET-OMat, first guess at the structure, which DFT may not use (14 atoms): 10 s on 4 vCPUs (AMD EPYC).", "The learned potential PET-OMat, screening and relaxations of candidate slabs, 4 runs: from 2.9 min (at most 96 atoms, 1 face) to 11 min (at most 96 atoms, 15 faces) on 16 vCPUs, summing to 20 min.", "r²SCAN+U relaxation in a fixed cell, 6 runs (spin-polarised, cell with vacuum): from 60 s (42 atoms, 9 k-points, 12 steps) to 4.8 min (84 atoms, 6 k-points, 13 steps) on 16 vCPUs (AMD EPYC), summing to 16 min.", "r²SCAN+U single point, 16 runs (spin-polarised): from 8 s (14 atoms, 60 k-points) to 28 min (70 atoms, 77 k-points, cell with vacuum) on 16 vCPUs (AMD EPYC), summing to 49 min.", "r²SCAN+U single point with band energies, 2 runs (12 k-points, spin-polarised, cell with vacuum): 2.0 min (70 atoms, bands at 29 k-points) and 4.3 min (84 atoms, bands at 20 k-points) on 16 vCPUs (AMD EPYC).", "r²SCAN+U single point with band energies (14 atoms, 45 k-points, bands at 1 k-point, spin-polarised): 19 s on 4 vCPUs (AMD EPYC).", "HSE06 single point with band energies (14 atoms, 45 k-points, bands at 2 k-points, spin-polarised): 32 s on 16 vCPUs (AMD EPYC).", "PBEsol+U single point (14 atoms, 16 k-points, spin-polarised): 8 s on 4 vCPUs (AMD EPYC).", "HSE06 single point (14 atoms, 45 k-points, spin-polarised): 2.5 min on 16 vCPUs (AMD EPYC).", "HSE06 single point (56 atoms, 4 k-points, spin-polarised, cell with vacuum): 2.2 min on 16 vCPUs (AMD EPYC).", "Together these used 26 vCPU-hours.", "These runs were for 6 cuts of its faces together."]}}